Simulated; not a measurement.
{"formula": "C28H34", "space_group": "P-1", "property": "spin–orbit splittings at the band edges", "method": {"name": "r²SCAN with spin–orbit coupling", "program": "dft", "known_error": "In our tests on 11 semiconductors with no atom heavier than tellurium, r²SCAN's split-off energies were typically 5% under the measured ones (in Carrier and Wei, arXiv:cond-mat/0403409), while its gaps are usually too narrow, and its spin splittings have had only one test against measurement (Sakano et al., arXiv:1205.3005)."}, "notes": ["The bands, and so the gap, were made self-consistent with spin–orbit coupling, with no atom moved.", "The crystal has an inversion, which with time reversal keeps every level twofold, so no band's spins are split.", "Coordinates of k are in the reciprocal axes of the conventional cell.", "The remaining notes are on the crystal's structure and ground state.", "In a crystal of molecules, the gap in r²SCAN+rVV10 was typically 35 to 45% narrower than by G₀W₀ in our tests."], "values": {"r²SCAN_gap_without_the_coupling_eV": 3.24, "r²SCAN_gap_with_the_coupling_eV": 3.24, "valence_top_at": "near k = (0, 0.5, −0.46)", "conduction_bottom_at": "zone-boundary point k = (0.5, 0, 0)", "valence_spin_splitting_meV": 0, "valence_spin_splitting_coefficient_α_eV_Å": 0, "conduction_spin_splitting_meV": 0, "conduction_spin_splitting_coefficient_α_eV_Å": 0}, "structure": {"cell": {"a": 6.446, "b": 6.837, "c": 12.299, "alpha": 93.72, "beta": 93.23, "gamma": 104.75}, "sites": [["C", "2i", 0.0185, 0.3087, 0.4652], ["C", "2i", 0.0911, 0.1642, 0.7964], ["C", "2i", 0.1014, 0.5657, 0.2019], ["C", "2i", 0.1205, 0.7855, 0.1775], ["C", "2i", 0.1518, 0.8084, 0.0549], ["C", "2i", 0.1745, 0.6404, 0.5607], ["C", "2i", 0.1893, 0.4463, 0.5245], ["C", "2i", 0.3051, 0.9326, 0.2472], ["C", "2i", 0.3536, 0.7851, 0.6257], ["C", "2i", 0.3472, 0.7486, 0.0136], ["C", "2i", 0.3482, 0.1411, 0.2358], ["C", "2i", 0.3975, 0.9928, 0.6135], ["C", "2i", 0.4353, 0.8694, 0.3246], ["C", "2i", 0.4855, 0.7205, 0.7023], ["H", "2i", 0.0325, 0.5348, 0.8492], ["H", "2i", 0.0049, 0.7163, 0.0088], ["H", "2i", 0.0378, 0.1625, 0.4344], ["H", "2i", 0.0929, 0.0102, 0.8147], ["H", "2i", 0.0701, 0.5427, 0.287], ["H", "2i", 0.117, 0.1779, 0.71], ["H", "2i", 0.162, 0.9658, 0.0383], ["H", "2i", 0.2267, 0.2701, 0.8441], ["H", "2i", 0.2474, 0.5195, 0.1856], ["H", "2i", 0.2508, 0.1967, 0.1765], ["H", "2i", 0.3021, 0.0467, 0.5526], ["H", "2i", 0.3389, 0.4044, 0.5408], ["H", "2i", 0.3335, 0.5865, 0.0171], ["H", "2i", 0.3671, 0.7829, 0.9287], ["H", "2i", 0.4051, 0.7101, 0.3385], ["H", "2i", 0.453, 0.5604, 0.7156], ["H", "2i", 0.4944, 0.8319, 0.0619]], "relaxed_in": "r²SCAN+rVV10", "starting_structure": "a measured one from the Crystallography Open Database"}, "ground_state": {"method": "r²SCAN+rVV10", "program": "dft", "energy_above_hull_meV_per_atom": 93, "magnetic_order": "none"}, "notes_on_the_results": {"notes": ["Without the coupling, neither edge is a threefold level that lies clear of the other bands, so no split-off energy is given.", "The remaining notes are on the crystal's structure and ground state.", "Its volume ends 6% smaller than in the measured structure from which it began. The calculation leaves out thermal and zero-point expansion."]}, "run_times": {"this_property": ["r²SCAN single point, 2 runs (62 atoms): 7 s (18 k-points) and 25 s (90 k-points) on 16 vCPUs (AMD EPYC).", "r²SCAN single point with band energies, 3 runs (62 atoms, 18 k-points): from 8 s (bands at 15 k-points) to 32 s (bands at 110 k-points) on 16 vCPUs (AMD EPYC), summing to 54 s.", "r²SCAN+SOC single point with band energies (62 atoms, 18 k-points, with a search for the band edges over many further k-points): 20 s on 16 vCPUs (AMD EPYC).", "Together these used 28 vCPU-minutes."]}}